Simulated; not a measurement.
{"formula": "SiC", "space_group": "F-43m", "property": "a dopant's or impurity's charge states, levels and formation energy", "of": {"defect": "interstitial B"}, "series": ["Guests between the atoms in SiC (F-43m)", "B between the atoms in different crystals"], "results": {"r²SCAN": {"method": {"name": "r²SCAN supercell at one k-point, searched from several starting structures in PBEsol, corrected for its size, and set against HSE06's band edges, with the energies of the states that are stable or nearly so from a larger supercell of 144 atoms", "program": "VASP 6.6.1 for the supercells and the alignment of the band edges, and our DFT code for the host's permittivities, gap in HSE06 and competing phases, with our own scripts for the search, the relaxations and the size correction", "known_error": "As it's run here, against 10 measured levels of interstitials (all in Si or Ge), this method was 0.08 eV off on average, or 7% of the gap (18% at worst), where guessing mid-gap is 27% off. Any that it didn't find in the gap (2) count as at its edge. That passed our mark. The tests of the method as it's run here weren't blind: the calculation, and our rules for which values count, were refined after results on those cases had been seen, though nothing was fitted to them. Formation energies were checked only for 8 interstitial 3d metals in Si, and were 0.43 eV (16%) from measured ones on average, and mostly too low.", "formation_energies": "They are VASP's, all lowered by 0.06 eV, which is our DFT code's difference from it on single points at a charge of +3, each with its own elements. That is because VASP's PAW files here are lighter."}, "values": {"host_band_gap_in_HSE06_eV": 2.23, "stable_charges": [3, 2, 1, 0], "transition_levels": [{"charges": "+3/+2", "above_valence_band_eV": 1.39, "below_conduction_band_eV": 0.84}, {"charges": "+2/+1", "above_valence_band_eV": 1.69, "below_conduction_band_eV": 0.53}, {"charges": "+1/0", "rests_on": "a hydrogen-like model with r²SCAN's band mass", "above_valence_band_eV": 2.19, "below_conduction_band_eV": 0.04, "kind": "shallow donor"}], "formation_energy_with_fermi_level_at_valence_band_top_eV": {"+3": 1.11, "+2": 2.5, "+1": 4.19, "0": 6.38, "-1": 9.24}, "formation_energy_with_fermi_level_in_mid_gap_eV": 4.45, "growth_for_these_energies": {"favours_the_defect": "most", "chemical_potentials_from_elements_at_0_K_eV": {"B": -0.03}, "in_equilibrium_with": ["solid SiB₃ from the Materials Project", "solid B₄C from the Materials Project"]}, "unpaired_electrons": {"+3": 0, "+2": 1, "+1": 0}}, "bader_charges": {"method": "Bader's partition of r²SCAN's density in our DFT code, on VASP's structures and spins, in units of e. They are usually much smaller than formal charges.", "by_the_cell's_charge": {"+3": {"guest": 1.77, "nearest_neighbours": [{"element": "C", "count": 4, "mean_charge": -2.86, "in_the_perfect_crystal": -2.89}]}, "+2": {"guest": 1.38, "nearest_neighbours": [{"element": "C", "count": 3, "mean_charge": -2.88, "in_the_perfect_crystal": -2.89}]}, "+1": {"guest": 0.79, "nearest_neighbours": [{"element": "Si", "count": 3, "mean_charge": 2.89, "in_the_perfect_crystal": 2.89}, {"element": "C", "count": 3, "mean_charge": -2.84, "in_the_perfect_crystal": -2.89}]}}}, "second_code": {"method": "Our DFT code repeated the stable states in r²SCAN as single points on VASP's structures and spins, with its own PAW files and its own energies of the elements. It then searched each for a lower electronic state, with the spin free and the atoms held. The structures, the band edges, any change in a larger supercell and any hydrogen-like estimate are taken from the first calculation, so those aren't checked.", "levels_above_valence_band": {"(+3/+2)": {"VASP_eV": 1.39, "dft_eV": 1.42, "difference_as_percent_of_the_gap": 1.3}, "(+2/+1)": {"VASP_eV": 1.69, "dft_eV": 1.7, "difference_as_percent_of_the_gap": 0.4}}, "formation_energy_from_the_elements_in_mid_gap": {"VASP_eV": 4.49, "dft_eV": 4.42, "difference_as_percent": -1.4}, "search_by_charge": {"+3": "It found no state more than 0.05 eV lower.", "+2": "It found no state more than 0.05 eV lower.", "+1": "It found no state more than 0.05 eV lower."}}, "g0w0": {"method": "Our DFT code ran G₀W₀ from r²SCAN, without spin–orbit coupling, on the host's own cell, with a k-mesh of 6×6×6, and on the defect's closed shells, with the supercell's 72 sites and one k-point. A closed shell's quasiparticle gives the level with the atoms held, and our own code corrects that for the cell's size, taking its charge as a point. VASP's energy of the relaxation that follows is added where an electron leaves, and subtracted where one arrives. A level that takes several electrons at once is the mean of its steps. These levels weren't converged in the cell's size or checked against measurements, and a d or f level can depend strongly on the functional from which G₀W₀ starts.", "host's_gap_eV": 2.59, "levels": {"(+2/+1)": {"r²SCAN's_level_as_percent_of_HSE06's_gap": 76, "G₀W₀'s_level_above_its_valence_band_eV": 1.73, "as_percent_of_its_gap": 67, "steps": [{"from_charge": 1, "to_charge": 2, "G₀W₀'s_level_with_the_atoms_held_eV": 1.3, "r²SCAN's_relaxation_energy_eV": 0.35, "change_in_a_larger_supercell_eV": 0.08}]}}}}, "HSE06": {"method": {"name": "HSE06 supercell at one k-point, with the atoms relaxed from where r²SCAN left them after a search in PBEsol, and corrected for its size, with r²SCAN's changes of energy in a larger supercell of 144 atoms", "program": "Our DFT code, after the semilocal runs in VASP 6.6.1, with our own scripts for the search, the relaxations and the size correction", "known_error": "As it's run here, against 9 measured levels of interstitials (all in Si or Ge), this method was 0.13 eV off on average, or 12% of the gap (28% at worst), where guessing mid-gap is 26% off. Any that it didn't find in the gap (2) count as at its edge. That missed our pass mark, since it lacked over a fifth of the levels. It gave no value for 1 more. The tests of the method as it's run here weren't blind: the calculation, and our rules for which values count, were refined after results on those cases had been seen, though nothing was fitted to them."}, "values": {"host_band_gap_eV": 2.23, "stable_charges": [3, 2, 1, 0], "transition_levels": [{"charges": "+3/+2", "above_valence_band_eV": 1.4, "below_conduction_band_eV": 0.83}, {"charges": "+2/+1", "above_valence_band_eV": 1.59, "below_conduction_band_eV": 0.63}, {"charges": "+1/0", "rests_on": "a hydrogen-like model with r²SCAN's band mass", "above_valence_band_eV": 2.19, "below_conduction_band_eV": 0.04, "kind": "shallow donor"}], "capture_of_a_carrier": {"charge_before": 2, "captures": "hole", "zero_phonon_line_eV": 1.4, "relaxation_energy_eV": 0.78, "mean_phonon_energy_meV": 69, "huang_rhys_factor": 11.3, "classical_barrier_to_nonradiative_capture_eV": 0.12, "emission_peak_if_radiative_eV": 0.62, "emission_width_at_300_K_eV": 0.58}}}, "DD-RSH-CAM": {"method": {"name": "DD-RSH-CAM supercell at one k-point, with the atoms relaxed from where r²SCAN left them after a search in PBEsol, and corrected for its size, with r²SCAN's changes of energy in a larger supercell of 144 atoms", "program": "Our DFT code, after the semilocal runs in VASP 6.6.1, with our own scripts for the search, the relaxations and the size correction", "known_error": "As it's run here, against 9 measured levels of interstitials (all in Si or Ge), this method was 0.23 eV off on average, or 20% of the gap (54% at worst), and mostly too high, where guessing mid-gap is 26% off. Any that it didn't find in the gap (2) count as at its edge. That missed our pass mark, since it lacked over a fifth of the levels. It gave no value for 1 more. The tests of the method as it's run here weren't blind: the calculation, and our rules for which values count, were refined after results on those cases had been seen, though nothing was fitted to them."}, "values": {"host_band_gap_eV": 2.44, "stable_charges": [3, 2, 1, 0], "transition_levels": [{"charges": "+3/+2", "above_valence_band_eV": 1.53, "below_conduction_band_eV": 0.91}, {"charges": "+2/+1", "above_valence_band_eV": 1.72, "below_conduction_band_eV": 0.72}, {"charges": "+1/0", "rests_on": "a hydrogen-like model with r²SCAN's band mass", "above_valence_band_eV": 2.4, "below_conduction_band_eV": 0.04, "kind": "shallow donor"}], "capture_of_a_carrier": {"charge_before": 2, "captures": "hole", "zero_phonon_line_eV": 1.53, "relaxation_energy_eV": 0.74, "mean_phonon_energy_meV": 69, "huang_rhys_factor": 10.7, "classical_barrier_to_nonradiative_capture_eV": 0.21, "emission_peak_if_radiative_eV": 0.79, "emission_width_at_300_K_eV": 0.57}}}}, "formation_energy_from_the_elements_in_mid_gap": {"about": "The guest comes from its element at 0 K, and any atom that it replaces returns to its own, so no compound limits their chemical potentials. The Fermi level is in the middle of HSE06's gap, and each method has its own lowest charge there. The elements have r²SCAN's structures and magnetic orders in each method, but for weak moments and moves worth under 0.05 eV, and any change that r²SCAN found in a larger supercell is added in each. Unless it's noted otherwise, the r²SCAN and rev-vdW-DF2 values are VASP's, shifted by our DFT code's difference from it on single points in r²SCAN. The HSE06 value comes from the same code and supercells as its levels, with no dispersion forces. The rev-vdW-DF2 value comes from single points in VASP on r²SCAN's structures and spins, at each charge within 0.5 eV of the lowest in r²SCAN. HSE06's and rev-vdW-DF2's formation energies haven't been checked against measurements.", "r²SCAN": {"program": "VASP, shifted towards our DFT code", "charge": 3, "energy_eV": 4.42}, "HSE06": {"program": "our DFT code", "charge": 3, "energy_eV": 4.56, "by_charge_with_fermi_level_at_valence_band_top_eV": {"+3": 1.22, "+2": 2.62, "+1": 4.21}}, "rev-vdW-DF2": {"program": "VASP, shifted towards our DFT code", "charge": 3, "energy_eV": 4.41}, "agreement": {"on_the_sign": "they agree", "spread_eV": 0.15, "spread_as_percent_of_the_mean_size": 3}}, "explaining_quantities": {"about": "These are for the first supercell, and the charges that came out stable, except those whose energy is only an estimate. Each functional relaxes from the last one's structure, and stops once it's predicted to gain under 8 meV more (16 in r²SCAN, after its first step), so distances may be a few hundredths of an Å off its own minimum, or still the last one's. One k-point can split bonds that should be equal, by as much as 6% for a soft centre in a narrow gap, and so a splitting of that size doesn't show a real distortion. A guest's move off its site may be false too. Orbitals are Kohn–Sham ones at the supercell's one k-point, which misses the band edges, and count from that functional's own valence-band top with no correction for the cell's charge, so they aren't transition levels. The nearest atoms needn't all be bonded.", "host_band_edges_on_r²SCAN's_structure_with_the_mean_potentials_aligned": {"r²SCAN": {"valence_band_top_eV": 0.0, "conduction_band_bottom_eV": 1.72}, "HSE06": {"valence_band_top_eV": -0.49, "conduction_band_bottom_eV": 1.74}}, "host_static_permittivity_in_r²SCAN_principal_values": [9.9, 9.9, 9.9], "r²SCAN": {"moments_and_shares": "within VASP's atomic spheres", "by_charge": {"+3": {"no_atom_moved_in_this_functional": true, "nearest_atoms_Å": {"C": [1.73, 1.74, 1.75, 1.76]}, "largest_move_of_a_host_atom_Å": 0.15, "the_cell's_moment_μB": 0, "highest_filled_orbital": {"eV": -0.33, "percent_on_the_guest": 0}, "lowest_empty_orbital": {"eV": 2.14, "percent_on_the_guest": 4}}, "+2": {"nearest_atoms_Å": {"C": [1.65, 1.65, 1.66], "Si": [2.06, 2.06, 2.06]}, "largest_move_of_a_host_atom_Å": 0.18, "the_cell's_moment_μB": 1, "moment_on_the_guest_μB": 0.27, "highest_filled_orbital": {"eV": 1.07, "percent_on_the_guest": 40}, "lowest_empty_orbital": {"eV": 1.99, "percent_on_the_guest": 26}}, "+1": {"nearest_atoms_Å": {"C": [1.68, 1.69, 1.69], "Si": [1.98, 1.98, 1.99]}, "largest_move_of_a_host_atom_Å": 0.18, "the_cell's_moment_μB": 0, "highest_filled_orbital": {"eV": 1.29, "percent_on_the_guest": 39}, "lowest_empty_orbital": {"eV": 2.31, "percent_on_the_guest": 3}}}}, "HSE06": {"moments_and_shares": "Hirshfeld's and Voronoi's, in our DFT code", "by_charge": {"+3": {"no_atom_moved_in_this_functional": true, "nearest_atoms_Å": {"C": [1.73, 1.74, 1.75, 1.76]}, "largest_move_of_a_host_atom_Å": 0.15, "the_cell's_moment_μB": 0, "highest_filled_orbital": {"eV": -0.33, "percent_on_the_guest": 0}, "lowest_empty_orbital": {"eV": 2.68, "percent_on_the_guest": 2}}, "+2": {"nearest_atoms_Å": {"C": [1.65, 1.65, 1.66], "Si": [2.06]}, "largest_move_of_a_host_atom_Å": 0.19, "the_cell's_moment_μB": 1, "moment_on_the_guest_μB": 0.26, "highest_filled_orbital": {"eV": 1.33, "percent_on_the_guest": 29}, "lowest_empty_orbital": {"eV": 2.51, "percent_on_the_guest": 15}}, "+1": {"nearest_atoms_Å": {"C": [1.69, 1.69, 1.69], "Si": [1.98, 1.99, 1.99]}, "largest_move_of_a_host_atom_Å": 0.18, "the_cell's_moment_μB": 0, "highest_filled_orbital": {"eV": 1.47, "percent_on_the_guest": 28}, "lowest_empty_orbital": {"eV": 2.85, "percent_on_the_guest": 1}}}}, "DD-RSH-CAM": {"moments_and_shares": "Hirshfeld's and Voronoi's, in our DFT code", "by_charge": {"+3": {"no_atom_moved_in_this_functional": true, "nearest_atoms_Å": {"C": [1.73, 1.74, 1.75, 1.76]}, "largest_move_of_a_host_atom_Å": 0.15, "the_cell's_moment_μB": 0, "highest_filled_orbital": {"eV": -0.34, "percent_on_the_guest": 0}, "lowest_empty_orbital": {"eV": 2.91, "percent_on_the_guest": 2}}, "+2": {"nearest_atoms_Å": {"C": [1.65, 1.65, 1.65], "Si": [2.06]}, "largest_move_of_a_host_atom_Å": 0.19, "the_cell's_moment_μB": 1, "moment_on_the_guest_μB": 0.24, "highest_filled_orbital": {"eV": 1.35, "percent_on_the_guest": 27}, "lowest_empty_orbital": {"eV": 2.75, "percent_on_the_guest": 15}}, "+1": {"nearest_atoms_Å": {"C": [1.69, 1.69, 1.69], "Si": [1.99, 1.99, 1.99]}, "largest_move_of_a_host_atom_Å": 0.18, "the_cell's_moment_μB": 0, "highest_filled_orbital": {"eV": 1.47, "percent_on_the_guest": 27}, "lowest_empty_orbital": {"eV": 3.08, "percent_on_the_guest": 1}}}}}, "structure": {"host": {"relaxed_in": "r²SCAN", "relaxed_by": "our DFT code", "cell": {"a": 4.357}, "sites": [["Si", "4a", 0, 0, 0], ["C", "4c", 0.25, 0.25, 0.25]], "starting_structure": "a measured one from the Crystallography Open Database"}, "defect_in_r²SCAN": {"supercell_vectors_Å": [[0.0, -4.357, 8.713], [8.713, 0.0, 4.357], [-4.357, 8.713, 0.0]], "the_16_nearest_atoms_from_the_guest_by_charge_Å": {"+3": [["C", -0.99, -1.01, -1.0], ["C", -0.99, 1.0, 1.01], ["C", 1.02, 1.01, -1.01], ["C", 1.02, -1.01, 1.01], ["Si", -2.3, 0.0, 0.01], ["Si", 0.01, -2.31, 0.0], ["Si", 0.02, 0.0, -2.31], ["Si", 0.02, 2.31, 0.0], ["Si", 0.01, 0.0, 2.31], ["Si", 2.32, 0.0, 0.0], ["C", -3.27, 1.1, -1.1], ["C", -1.09, 1.1, -3.28], ["C", -1.08, 3.28, -1.1], ["C", -1.09, -1.1, 3.28], ["C", -3.28, -1.1, 1.1], ["C", 1.11, -3.28, -1.1]], "+2": [["C", 0.66, -1.36, 0.65], ["C", -1.37, 0.66, 0.66], ["C", 0.65, 0.66, -1.37], ["Si", -0.35, -0.35, 1.99], ["Si", 1.99, -0.35, -0.36], ["Si", -0.36, 1.99, -0.36], ["C", -1.48, -1.48, -1.48], ["Si", -2.59, -0.4, -0.4], ["Si", -0.41, -2.59, -0.41], ["Si", -0.41, -0.41, -2.6], ["C", 2.95, 0.75, 0.74], ["C", 0.74, 2.95, 0.74], ["C", 0.74, 0.74, 2.95], ["Si", 1.81, 1.82, 1.81], ["C", -1.46, -1.47, 2.93], ["C", 2.93, -1.46, -1.47]], "+1": [["C", 0.56, -1.49, 0.56], ["C", -1.49, 0.56, 0.56], ["C", 0.56, 0.56, -1.5], ["Si", -0.43, -0.43, 1.88], ["Si", 1.89, -0.43, -0.44], ["Si", -0.44, 1.89, -0.44], ["C", -1.57, -1.57, -1.58], ["Si", -2.68, -0.49, -0.49], ["Si", -0.49, -2.68, -0.5], ["Si", -0.5, -0.5, -2.69], ["Si", 1.69, 1.69, 1.69], ["C", 2.87, 0.65, 0.64], ["C", 0.64, 2.88, 0.64], ["C", 0.65, 0.65, 2.88], ["Si", 1.71, -2.6, 1.71], ["Si", -2.61, 1.72, 1.71]]}}}, "notes": {"on all the methods": ["Charges from +3 to −1 were calculated, in a supercell of 72 atoms whose images lie 9.7 Å apart. There, at one mean-value k-point, away from Γ, VASP relaxed 80 defect structures with PBEsol, and then, with r²SCAN, the best at each charge that the defect held. A relaxation stops, often at its first step in the second functional, once it is predicted to gain under 4 meV more in the first or 8 meV in the second (16 after its first step), and that gain is counted. One that runs out of steps may have up to 50 meV left. The size correction (after Kumagai and Oba) uses a static permittivity of 9.9. Of the structures in PBEsol, 36 began from random places, at charges of +3, +2 and +1, and four of these came to no usable end. Where PBEsol left other forms near the best there, the lowest few were relaxed in r²SCAN too. Last, eight in PBEsol began from the best structure of a nearby charge. That stage found no clearly lower state that is counted.", "No search was made for a distortion that traps its electron on the host's atoms, and one so light is taken to stay free.", "Only its likeliest places and some random ones were calculated, so a lower one may have been missed.", "A guest that takes a host atom's site, and leaves that atom between the others, can count as this defect too, but the search often misses such forms. The values aren't compared with those of the two as separate defects, which may cost less.", "Only the nearest neighbours are listed, so longer bonds may be left out.", "Every value leaves out spin–orbit coupling, which in r²SCAN hardly changes the host's gap.", "The host was relaxed with its symmetry kept. On a coarser k-mesh that both codes took, VASP's gap with the supercell's PAW files differs from our DFT code's in HSE06 by +0.004 eV (+0.2%), and in DD-RSH-CAM by +0.025 eV (+1.0%).", "DD-RSH-CAM's share of exact exchange comes from the electronic permittivity in r²SCAN, and wasn't made self-consistent. Fitted to the screening in the random-phase approximation on r²SCAN's bands, its inverse range is 1.45 Å⁻¹.", "The search can still miss a lower structure. In 91 settled defects of a random sample, twelve further random starting structures at each charge that they held lowered the least energy at some Fermi level by over 0.1 eV in 11, in r²SCAN's first supercell. The median of those falls was 0.4 eV (17% of the gap), and the largest 1.9 eV. Counting unstable charges too, 27 of 424 states fell by over 0.1 eV. This record's values include no such further random structures.", "To scale any error here, 0.1 eV is 4.5% of this crystal's gap in HSE06. The tests and other runs of ours that the methods' notes cite mostly used earlier builds of the programs."], "on r²SCAN": ["Aligned by the mean electrostatic potential, HSE06's valence-band top lies 0.49 eV below r²SCAN's, and its conduction-band bottom 0.01 eV above r²SCAN's, whose gap is 1.72 eV with the supercell's settings. Unless it is said below, a deep level stays put while those edges move, so its depth changes by that edge's shift.", "With r²SCAN, VASP also relaxed the states that are stable or nearly so in a larger supercell, of 144 atoms whose images lie 12.7 Å apart, and corrected them likewise. That changed their energies by −0.15 eV at +3, −0.06 eV at +2 and +0.03 eV at +1. The results include those changes, while the structures and the relaxation that follows a capture are the first cell's. Any other charge takes the change of the nearest one that was repeated. Counting from the valence-band top, the first cell alone gave (+3/+2) at 1.29 eV; (+2/+1) at 1.61 eV; (+1/0) shallow, about 0.041 eV from the conduction-band bottom by a hydrogen-like model. A still larger cell might move the formation energy by up to as much again, either way.", "The level (+1/0) is shallow: no deeper state of its electron was found by a search that began in PBEsol, and a hydrogen-like model with a calculated band mass of 0.29 free-electron masses binds it by roughly 0.041 eV. No negative state was found to be stable in the gap (though the crossing (+1/−1) lies only 0.30 eV inside the conduction band).", "At a charge of +3, it has 4 C at 1.74 Å. At a charge of +2, with one unpaired electron and 59% of the atoms' spin on one B, it has 3 C at 1.65 Å. At a charge of +1, it has 3 C at 1.69 Å and 3 Si at 1.98 Å.", "At a charge of −1 it or the atoms near it can rearrange, but the best such structure that was found misses being stable by 0.64 eV where it comes nearest: it has 3 C at 1.60 to 1.91 Å and 1 Si at 1.88 Å, and one Si atom has moved 1.0 Å away from it.", "From its element at 0 K, whatever else that would form, it costs 0.03 eV less.", "The atoms then move, by 2.4 amu^½ Å in mass-weighted distance, and give 0.74 eV to phonons, so the emission peaks at 0.64 eV. Of that relaxation, 0.09 eV is the correction for the cell's size, mostly for the ions' polarisation beyond it. The motion and its forces are only those within the cell. By the forces that set off that motion, the phonons' mean energy is 68 meV, and so the Huang–Rhys factor is 11. That makes the band 0.53 eV wide at half its height in the cold, and 0.57 eV at 300 K. The two states' parabolas cross 0.14 eV up, which is the classical barrier to capture without light. Any error in HSE06's gap passes into these energies. Stiff modes rule the phonons' mean energy, so the Huang–Rhys factor is a lower bound. In our tests of an earlier version of this method in GaN, emission peaks were 0.15 to 0.9 eV too low, or 4 to 26% of its gap.", "The size correction reaches 2.2 eV in the first supercell, so the energy at a charge of +3 is less sure.", "The chemical potentials rest on energies at 0 K in r²SCAN, by our DFT code, of the elements, the host and any competing phases, each relaxed within its symmetry and searched for lower magnetic states in small cells. Those phases were picked from lists of known and predicted crystals by earlier calculations and learned potentials' estimates, so one may have been missed. Unmeasured cells that seem to be only the host with a little of the guest weren't counted."], "on HSE06": ["Our DFT code then relaxed the perfect cell and six of the defect's structures in HSE06, on the same lattice. The perfect cell's atoms hardly moved. The valence-band top is the perfect cell's highest level, moved by HSE06's step from its k-point to the true top, and the gap of 2.2 eV is HSE06's by our DFT code.", "At each structure's end our DFT code searched for a lower electronic state, with the net spin free. The atoms were held in that search, so it can miss a state that is lower only once they have moved. For the states that count it found none more than 0.03 eV lower.", "With r²SCAN, VASP also relaxed the states that are stable or nearly so in a larger supercell, of 144 atoms whose images lie 12.7 Å apart, and corrected them likewise. That changed their energies by −0.15 eV at +3, −0.06 eV at +2 and +0.03 eV at +1. HSE06 wasn't run in that cell, and its energies at those charges are given the same changes. Any other charge takes the change of the nearest one that was repeated.", "As the Fermi level rises through the gap, the defect's charge goes from +3 to +2, then +1, then 0. (+3/+2) lies 1.40 eV above the valence-band top and 0.83 eV below the conduction-band bottom. (+2/+1) lies 1.59 eV above the valence-band top and 0.63 eV below the conduction-band bottom. (+1/0) is shallow: no deeper state of its electron was found, and a hydrogen-like model with a calculated band mass of 0.29 free-electron masses binds it by roughly 0.041 eV. No negative state was found to be stable in the gap (though the crossing (+1/−1) lies only 0.27 eV inside the conduction band).", "At a charge of +3, it has 4 C at 1.74 Å. At a charge of +2, with one unpaired electron, it has 3 C at 1.65 Å. At a charge of +1, it has 3 C at 1.69 Å and 3 Si at 1.99 Å.", "At a charge of −1 it can rearrange, but the best such structure that was found misses being stable by 0.59 eV where it comes nearest: it has 3 C at 1.60 to 1.91 Å and 1 Si at 1.89 Å, and one Si atom has moved 1.0 Å away from it.", "The defect's own relaxation in HSE06 gained 0.00 eV at +3, 0.01 eV at +2, 0.00 eV at +1, 0.01 eV at 0 and 0.01 eV at −1.", "At a charge of +2 the defect can capture a hole from the valence-band top, which frees 1.40 eV. The atoms then move, by 2.5 amu^½ Å in mass-weighted distance, and give 0.78 eV to phonons, so the emission peaks at 0.62 eV. Of that relaxation, 0.08 eV is the correction for the cell's size, mostly for the ions' polarisation beyond it. The motion and its forces are only those within the cell. By the forces that set off that motion, the phonons' mean energy is 69 meV, and so the Huang–Rhys factor is 11. That makes the band 0.54 eV wide at half its height in the cold, and 0.58 eV at 300 K. The two states' parabolas cross 0.12 eV up, which is the classical barrier to capture without light. Any error in HSE06's gap passes into these energies. Stiff modes rule the phonons' mean energy, so the Huang–Rhys factor is a lower bound. This hybrid's light, as it's calculated here, wasn't checked against measurement.", "These further numbers aren't settled. Another state at a charge of 0 isn't counted, since some of the charge is in a band. If it is counted, then by HSE06's own states, at +3, +2, +1, 0 and −1, (+1/0) lies 0.26 eV inside the conduction band. The energy of so spread an electron depends on the cell. At its one k-point, the perfect crystal's lowest empty level lies 0.73 eV above the conduction-band bottom, and the electron gains up to 0.18 eV by exchange with itself.", "A shallow level's depth isn't the hybrid's own, since the model takes the mass and permittivity that the study in r²SCAN used. The charge +2 is stable by only 0.10 eV, which is within this method's error, so it may not be stable at all."], "on DD-RSH-CAM": ["Our DFT code then relaxed the perfect cell and six of the defect's structures in DD-RSH-CAM, on the same lattice. The perfect cell's atoms hardly moved. The valence-band top is the perfect cell's highest level, moved by DD-RSH-CAM's step from its k-point to the true top, and the gap of 2.4 eV is DD-RSH-CAM's by our DFT code. DD-RSH-CAM's share of exact exchange falls from 100% at short range to 15% at long range, which is the inverse of the crystal's electronic permittivity, and is half way between at 0.3 Å.", "At each structure's end our DFT code searched for a lower electronic state, with the net spin free. The atoms were held in that search, so it can miss a state that is lower only once they have moved. For the states that count it found none more than 0.03 eV lower.", "With r²SCAN, VASP also relaxed the states that are stable or nearly so in a larger supercell, of 144 atoms whose images lie 12.7 Å apart, and corrected them likewise. That changed their energies by −0.15 eV at +3, −0.06 eV at +2 and +0.03 eV at +1. DD-RSH-CAM wasn't run in that cell, and its energies at those charges are given the same changes. Any other charge takes the change of the nearest one that was repeated.", "As the Fermi level rises through the gap, the defect's charge goes from +3 to +2, then +1, then 0. (+3/+2) lies 1.53 eV above the valence-band top and 0.91 eV below the conduction-band bottom. (+2/+1) lies 1.72 eV above the valence-band top and 0.72 eV below the conduction-band bottom. (+1/0) is shallow: no deeper state of its electron was found, and a hydrogen-like model with a calculated band mass of 0.29 free-electron masses binds it by roughly 0.041 eV. No negative state was found to be stable in the gap (though the crossing (+1/−1) lies only 0.17 eV inside the conduction band).", "That puts (+3/+2) 0.84 eV and (+2/+1) 0.53 eV below HSE06's conduction-band bottom.", "At a charge of +3, it has 4 C at 1.74 Å. At a charge of +2, with one unpaired electron, it has 3 C at 1.65 Å. At a charge of +1, it has 3 C at 1.69 Å and 3 Si at 1.99 Å.", "At a charge of −1 it can rearrange, but the best such structure that was found misses being stable by 0.39 eV where it comes nearest: it has 3 C at 1.60 to 1.91 Å and 1 Si at 1.89 Å, and one Si atom has moved 1.0 Å away from it.", "The defect's own relaxation in DD-RSH-CAM gained 0.00 eV at +3, 0.01 eV at +2, 0.01 eV at +1, 0.02 eV at 0 and 0.02 eV at −1.", "At a charge of +2 the defect can capture a hole from the valence-band top, which frees 1.53 eV. The atoms then move, by 2.5 amu^½ Å in mass-weighted distance, and give 0.74 eV to phonons, so the emission peaks at 0.79 eV. Of that relaxation, 0.08 eV is the correction for the cell's size, mostly for the ions' polarisation beyond it. The motion and its forces are only those within the cell. By the forces that set off that motion, the phonons' mean energy is 69 meV, and so the Huang–Rhys factor is 11. That makes the band 0.53 eV wide at half its height in the cold, and 0.57 eV at 300 K. The two states' parabolas cross 0.21 eV up, which is the classical barrier to capture without light. Any error in DD-RSH-CAM's gap passes into these energies. Stiff modes rule the phonons' mean energy, so the Huang–Rhys factor is a lower bound. This hybrid's light, as it's calculated here, wasn't checked against measurement.", "These further numbers aren't settled. Another state at a charge of 0 isn't counted, since some of the charge is in a band. If it is counted, then by DD-RSH-CAM's own states, at +3, +2, +1, 0 and −1, (+1/0) lies 0.12 eV inside the conduction band. The energy of so spread an electron depends on the cell. At its one k-point, the perfect crystal's lowest empty level lies 0.74 eV above the conduction-band bottom, and the electron gains up to 0.31 eV by exchange with itself.", "A shallow level's depth isn't the hybrid's own, since the model takes the mass and permittivity that the study in r²SCAN used. The charge +2 is stable by only 0.09 eV, which is within this method's error, so it may not be stable at all."]}, "run_times": ["HSE06 single point, with a search for lower states, in our DFT code (72 atoms): 85 s on 8 vCPUs (AMD EPYC).", "HSE06 relaxation, with a search for lower states, in our DFT code, 7 runs (72 to 73 atoms): 10 to 17 s each on one H200.", "HSE06 band edges of the host in our DFT code (2 atoms): 5 s on 16 vCPUs (AMD EPYC).", "DD-RSH-CAM single point, with a search for lower states, in our DFT code (72 atoms): 107 s on 8 vCPUs (AMD EPYC).", "DD-RSH-CAM relaxation, with a search for lower states, in our DFT code, 7 runs (72 to 73 atoms): 13 to 34 s each on one H200.", "DD-RSH-CAM band edges of the host in our DFT code (2 atoms): 7 s on 16 vCPUs (AMD EPYC).", "HSE06 single point, with a search for lower states, in our DFT code (73 atoms): 12 s on one H200.", "HSE06 relaxation, with a search for lower states, in our DFT code (73 atoms): 113 s on 8 vCPUs (Intel Xeon).", "DD-RSH-CAM single point, with a search for lower states, in our DFT code (73 atoms): 14 s on one H200.", "DD-RSH-CAM relaxation, with a search for lower states, in our DFT code (73 atoms): 282 s on 8 vCPUs (Intel Xeon).", "HSE06 single point of a reference in our DFT code (12 atoms): 14 s on 8 vCPUs (AMD EPYC).", "r²SCAN single point, with a search for lower states, in our DFT code, 4 runs (72 to 73 atoms): 34 to 63 s each on 8 vCPUs (AMD EPYC, Intel Xeon).", "r²SCAN single point of a reference in our DFT code (12 atoms): 3 s on 8 vCPUs (AMD EPYC).", "G₀W₀ of the host in our DFT code (2 atoms): 5 s on 16 vCPUs (AMD EPYC).", "G₀W₀ of a doped supercell in our DFT code (73 atoms): 106 s on 16 vCPUs (Intel Xeon)."]}